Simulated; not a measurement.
{"formula": "Cs3Pb2MgBr9", "space_group": "P-3m1", "property": "spin–orbit splittings at the band edges", "method": {"name": "r²SCAN with spin–orbit coupling", "program": "dft", "known_error": "In our tests on 11 semiconductors with no atom heavier than tellurium, r²SCAN's split-off energies were typically 5% under the measured ones (in Carrier and Wei, arXiv:cond-mat/0403409), while its gaps are usually too narrow, and its spin splittings have had only one test against measurement (Sakano et al., arXiv:1205.3005)."}, "notes": ["The bands, and so the gap, were made self-consistent with spin–orbit coupling, with no atom moved.", "The crystal has an inversion, which with time reversal keeps every level twofold, so no band's spins are split.", "Coordinates of k are in the reciprocal axes of the conventional cell.", "The remaining notes are on the crystal's structure and ground state.", "Without spin–orbit coupling, the gap in r²SCAN+rVV10 of a halide of Tl or Pb is typically about 10% too narrow.", "With spin–orbit coupling a gap in r²SCAN+rVV10 is usually too narrow, so it needn't be nearer the real one than the gap without."], "structure": {"cell": {"a": 8.055, "c": 9.853}, "sites": [["Cs", "1a", 0, 0, 0], ["Cs", "2d", "1/3", "2/3", 0.3359], ["Pb", "2d", "1/3", "2/3", 0.8191], ["Mg", "1b", 0, 0, 0.5], ["Br", "3e", 0.5, 0, 0], ["Br", "6i", 0.1553, 0.8447, 0.6555]], "relaxed_in": "r²SCAN+rVV10", "starting_structure": "a calculated one from the Alexandria database"}, "values": {"r²SCAN_gap_without_the_coupling_eV": 3.18, "r²SCAN_gap_with_the_coupling_eV": 2.38, "valence_top_at": "near k = (0.17, 0.12, 0)", "conduction_bottom_at": "A", "valence_spin_splitting_meV": 0, "valence_spin_splitting_coefficient_α_eV_Å": 0, "conduction_spin_splitting_meV": 0, "conduction_spin_splitting_coefficient_α_eV_Å": 0}, "ground_state": {"method": "r²SCAN+rVV10", "program": "dft", "energy_above_hull_meV_per_atom": 31, "magnetic_order": "none"}, "notes_on_the_results": {"notes": ["Without the coupling, the conduction edge at Γ has three levels within 875 meV. With it, the second pair of levels there lies 1.45 eV higher than the first, and the third 1.90 eV higher. The closest fit to one threefold level has a split-off energy of 1.48 eV. That doesn't count as a value, since levels so far apart may be unrelated, and fit by chance.", "Without the coupling, the valence edge isn't a threefold level that lies clear of the other bands, so it gets no split-off energy."]}, "run_times": {"this_property": ["r²SCAN single point, 2 runs (15 atoms): 12 s (18 k-points) and 27 s (100 k-points) on 4 vCPUs (Intel Xeon).", "r²SCAN single point with band energies (15 atoms, 18 k-points, bands at 50 k-points): 6 s on 16 vCPUs (AMD EPYC).", "r²SCAN single point with band energies, 2 runs (15 atoms, 18 k-points): 19 s (bands at 21 k-points) and 26 s (bands at 19 k-points) on 4 vCPUs (Intel Xeon).", "r²SCAN+SOC single point with band energies (15 atoms, 18 k-points, with a search for the band edges over many further k-points): 13 s on 16 vCPUs (Intel Xeon).", "Together these used 11 vCPU-minutes."]}}